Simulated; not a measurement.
{"formula": "Na2V(CO3)(SO4)", "space_group": "P2_1/m", "property": "relaxed structure and formation energy", "method": {"name": "r²SCAN+U (U = 1 eV on V)", "program": "dft", "known_error": "On oxides and halides with a U in our tests, it missed measured formation enthalpies by 0.03 eV per atom and volumes by 1% on average. Its competing phases and elements may have used any of our builds. Put on one zero, their energies agreed within 0.13 meV per atom in nine of ten, but about one magnetic run in fifty ended in another state."}, "notes": ["A learned potential took the relaxation's first steps, and DFT finished it. No distortion of lower symmetry was looked for, except any that an order of spins or orbitals brings, so the crystal may be unstable against one.", "The hull is built from a list of measured and predicted phases of these elements, in the same method. Most of those were relaxed by a learned potential and then loosely by DFT, which in a few left the potential's cell as it was.", "The energies of the metals with a U, and of O₂, F₂ and Cl₂, each have a shift that is fitted to measured formation enthalpies.", "A label such as O1 counts that element's sites, in the structure's order.", "Its gap is called direct or indirect in the zone of the magnetic cell, which is twice as large as the crystal's primitive cell and folds its bands.", "In our tests on oxides, the gap in r²SCAN with a U missed measured ones by 0.5 eV on average, and was about as often too wide as too narrow.", "r²SCAN+U can choose the wrong magnetic order, or give one to a crystal that really has none."], "structure": {"cell": {"a": 5.226, "b": 6.667, "c": 8.98, "beta": 91.14}, "sites": [["Na", "4f", 0.2316, 0.0024, 0.2872], ["V", "2e", 0.7815, 0.25, 0.1429], ["C", "2e", 0.7181, 0.25, 0.4183], ["S", "2e", 0.2806, 0.25, 0.9171], ["O", "2e", 0.1754, 0.25, 0.0697], ["O", "2e", 0.5278, 0.25, 0.3216], ["O", "2e", 0.5658, 0.25, 0.929], ["O", "2e", 0.6862, 0.25, 0.556], ["O", "2e", 0.9431, 0.25, 0.3582], ["O", "4f", 0.1901, 0.0711, 0.835]], "relaxed_in": "r²SCAN+U (U = 1 eV on V)", "before_relaxation": {"source": "a calculated one from the Materials Project", "space_group": "P2_1/m", "cell": {"a": 5.339, "b": 6.761, "c": 9.186, "beta": 91.71}, "sites": [["Na", "4f", 0.2325, 0.0038, 0.2912], ["V", "2e", 0.7807, 0.25, 0.1427], ["C", "2e", 0.7241, 0.25, 0.4175], ["S", "2e", 0.2778, 0.25, 0.919], ["O", "2e", 0.1714, 0.25, 0.0682], ["O", "2e", 0.5334, 0.25, 0.3225], ["O", "2e", 0.5588, 0.25, 0.9335], ["O", "2e", 0.6953, 0.25, 0.5537], ["O", "2e", 0.9454, 0.25, 0.3581], ["O", "4f", 0.1903, 0.0724, 0.8367]]}}, "values": {"formation_energy_eV_per_atom": -1.929, "energy_above_hull_meV_per_atom": 95, "band_gap_eV": 3.13, "gap_is_direct": false, "least_direct_gap_eV": 3.16, "density_g_per_cm3": 2.69, "volume_Å3_per_atom": 13.04, "magnetic_order": "antiferromagnetic", "kind_of_order_is_decided_in_this_method": true, "net_moment_μB_per_formula_unit": 0.0, "dimensions_of_bonding": 3, "is_polar": false, "nearest_neighbours_Å": {"C–O": 1.25, "S–O": 1.48, "V–O": 2.09, "Na–O": 2.23}, "neighbours": {"Na": "6 O at 2.23 to 2.79 Å [1 more O at 3.27 Å]", "V": "6 O at 2.09 to 2.21 Å [VO₆ octahedron, angles 63 to 110°]", "C": "3 O (1 at 1.25, 1 at 1.30 and 1 at 1.31 Å)", "S": "4 O (2 at 1.48 and 2 at 1.49 Å)", "O1 and O3": "1 S at 1.49 Å, 1 V at 2.17 to 2.21 Å (S–O–V 124 to 130°) and 2 Na at 2.57 to 2.79 Å", "O2 and O5": "1 C at 1.30 to 1.31 Å, 1 V at 2.09 to 2.10 Å and 2 Na at 2.28 to 2.33 Å", "O4": "1 C at 1.25 Å and 2 Na at 2.23 Å", "O6": "1 S at 1.48 Å, 1 V at 2.15 Å (S–O–V 137°) and 1 Na at 2.49 Å"}, "shortest_distances_of_other_pairs_Å": {"Na–V": 3.13, "Na–Na": 3.3}, "lowest_mixture_of_other_formulas": [{"formula": "NaV(CO3)2", "space_group": "R-3", "share_of_atoms": 0.417, "formation_energy_eV_per_atom": -1.958, "structure_is_from": "our own calculations"}, {"formula": "Na2SO4", "space_group": "Fddd", "share_of_atoms": 0.404, "formation_energy_eV_per_atom": -2.054, "structure_is_from": "the Materials Project"}, {"formula": "V3O5", "space_group": "P-1", "share_of_atoms": 0.103, "formation_energy_eV_per_atom": -2.519, "structure_is_from": "the Materials Project"}, {"formula": "Na3V(SO4)3", "space_group": "P-1", "share_of_atoms": 0.061, "formation_energy_eV_per_atom": -1.98, "structure_is_from": "the Materials Project"}, {"formula": "S", "share_of_atoms": 0.016}], "energy_above_that_mixture_meV_per_atom": 95}, "notes_on_the_results": {"notes": ["Through its 6 O, Na shares faces with 1 Na and 1 V, an edge with 1 Na, and corners with 2 V, 3 C and 3 S. Through its 6 O, V shares faces with 2 Na, an edge with 1 C, and corners with 4 Na and 4 S. Through its 3 O, C shares an edge with 1 V, and corners with 6 Na. Through its 4 O, S shares corners with 6 Na and 4 V.", "The formation energy is relative to bcc Na, V's fitted energy, graphite, orthorhombic S₈ and O₂'s fitted energy.", "No other structure of this formula was found to lie lower.", "Occupations of the d shells' natural orbitals, out of 1 for each spin, with U = 1 eV on V: V, majority 0.99 × 2, 0.98, 0.15, 0.12 and minority 0.12, 0.10, 0.03 × 3."]}, "run_times": {"relaxation_and_ground_state": ["The learned potential PET-OMat, first guess at the structure, which DFT may not use (24 atoms): 10 s on 4 vCPUs (Intel Xeon).", "r²SCAN+U single point, 15 runs (spin-polarised): from 5 s (24 atoms, 36 k-points, light settings) to 48 s (48 atoms, 72 k-points) on 16 vCPUs, summing to 4.2 min.", "r²SCAN+U single point, 2 runs (24 atoms, light settings): 26 s (36 k-points) and 28 s (32 k-points, spin-polarised) on 4 vCPUs (Intel Xeon).", "r²SCAN+U relaxation (24 atoms, 36 k-points, spin-polarised, 6 steps): 21 s on 16 vCPUs (Intel Xeon).", "r²SCAN+U single point with band energies, 2 runs (48 atoms, 72 k-points, spin-polarised): 40 s (bands at 37 k-points) and 61 s (bands at 88 k-points) on 16 vCPUs (AMD EPYC).", "Together these used 1.7 vCPU-hours."]}}